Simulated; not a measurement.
{"formula": "KTlSr2Cl6", "space_group": "R3", "property": "refractive index and optical absorption", "method": {"name": "r²SCAN+rVV10 by independent particles, moved to HSE06's gap, without excitons, local fields, phonons or spin–orbit coupling", "program": "dft", "known_error": "In our tests on 54 crystals with direct gaps over 1.2 eV, it missed the refractive index measured below the gap by 3% on average, while Abbe numbers were about a quarter too high, and absorption near the edge was often only half the measured."}, "notes": ["If p, d or f levels of Tl form a band edge, spin–orbit coupling mixes them, which can shrink the spread between polarisations.", "The onsets share the error of HSE06's gap. In our tests on ten halides of Tl or Pb, HSE06 without spin–orbit coupling missed the measured gap by 0.3 eV on average, either way.", "In our tests on five halides of Tl or Pb, HSE06's gap with the coupling was 0.4 to 1.0 eV narrower than the measured one.", "Coordinates of k are in the reciprocal axes of the conventional cell.", "The remaining notes are on the crystal's structure and ground state.", "Without spin–orbit coupling, the gap in r²SCAN+rVV10 of a halide of Tl or Pb is typically about 10% too narrow.", "With spin–orbit coupling a gap in r²SCAN+rVV10 is usually too narrow, so it needn't be nearer the real one than the gap without."], "caution": "Some of these results are doubtful; see the notes after them.", "structure": {"cell": {"a": 7.703, "c": 19.066}, "sites": [["K", "3a", 0, 0, 0], ["Tl", "3a", 0, 0, 0.4962], ["Sr", "3a", 0, 0, 0.2183], ["Sr", "3a", 0, 0, 0.7162], ["Cl", "9b", 0.0639, 0.3567, 0.2874], ["Cl", "9b", 0.0754, 0.7207, 0.7886]], "relaxed_in": "r²SCAN+rVV10", "starting_structure": "a calculated one from the Alexandria database"}, "values": {"refractive_index_at_long_wavelengths": 1.68, "electronic_permittivity": 2.82, "refractive_index_at_589_nm": 1.71, "refractive_index_at_589_nm_by_polarisation": {"across c": 1.71, "along c": 1.69}, "birefringence_at_long_wavelengths": 0.017, "birefringence_at_589_nm": 0.018, "abbe_number": 35, "onset_of_direct_absorption_at_1_per_μm_eV": 5.5, "onset_above_band_gap_eV": 0.02, "onset_of_direct_absorption_at_10_per_μm_eV": 5.87, "direct_absorption_at_589_nm_per_μm": 0, "efficiency_of_an_ideal_solar_cell_0.5_μm_thick_by_direct_absorption_percent": 0.0}, "ground_state": {"method": "r²SCAN+rVV10", "program": "dft", "energy_above_hull_meV_per_atom": 63, "magnetic_order": "none"}, "notes_on_the_results": {"notes": ["Every transition is moved up by 0.65 eV, which makes the least direct gap 5.47 eV, as in HSE06. That is also its band gap.", "The transition across r²SCAN+rVV10's least direct gap, at the zone-boundary point k = (0, 0, 1.5), is allowed: its Kane energy 2|p|²/m is 1.27 eV, as a mean over polarisations (0.00 across c and 3.8 along c).", "Some polarisation reaches 1 per μm at 5.47 eV, and at 5.80 eV all of them do, a spread of 0.33 eV. By axis, it is first reached at 5.80 eV across c and 5.47 eV along c.", "Up to 12 eV, the mean ε₂, smoothed by 0.1 eV, has 5 peaks, of which the lowest in energy and the most prominent are 1.5 at 6.0 eV, 3.2 at 6.8 eV, 3.1 at 7.6 eV and 3.6 at 8.5 eV.", "Spin–orbit coupling, which is left out, narrows the least direct gap by 0.27 eV, and may move the onsets by as much."]}, "run_times": {"this_property": ["HSE06 single point with band energies (10 atoms, 16 k-points, bands at 2 k-points): 8 s on 16 vCPUs (AMD EPYC).", "r²SCAN+rVV10 single point with independent-particle optics (10 atoms, 4×4×4 k-mesh, 109 bands, k·p interpolation between the k-points): 47 s on 4 vCPUs (Intel Xeon).", "r²SCAN+rVV10 single point with independent-particle optics (10 atoms, 4×4×4 k-mesh, 1 k-point for the optics, 41 empty bands): 45 s on 4 vCPUs (Intel Xeon).", "Together these used 8.3 vCPU-minutes."]}}